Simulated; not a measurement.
{"formula": "BiMg2VO6", "space_group": "Pnma", "property": "electric field gradients and quadrupole couplings", "method": {"name": "r²SCAN", "program": "dft", "known_error": "In our tests on 74 crystals, 83 quadrupole couplings of various elements lay typically 10% from the measured ones, and within 25% four times in five, though small ones can be far off."}, "notes": ["The gradients are for atoms at rest. Vzz is the tensor's principal value of largest size. A coupling is the size of eQVzz/h, for the isotope's tabulated quadrupole moment Q (Stone, IAEA, INDC(NDS)-0833, 2021, and for Bi arXiv:2503.19488). A site's number counts its element's sites in the structure's order. The gradients are calculated with harder PAW data than usual, which can change the gradients at elements other than Bi by about a tenth.", "Spin–orbit coupling is left out, which can move the gradients at and beside Bi. In our tests it moved some heavy elements' by next to nothing, and Bi's in Bi₂Se₃ by over half.", "The remaining notes are on the crystal's structure and ground state.", "With spin–orbit coupling a gap in r²SCAN is usually too narrow, so it needn't be nearer the real one than the gap without."], "caution": "Some of these results are doubtful; see the notes after them.", "values": {"sites": {"Bi": {"Vzz_1e21_V_per_m2": -38.4, "asymmetry": 0.3, "Vzz_axis": "at 49° to its shortest bond (to O)", "isotope": "209Bi", "quadrupole_coupling_size_MHz": 392, "highest_NQR_line_MHz": 64.8}, "Mg1": {"Vzz_1e21_V_per_m2": 1.48, "asymmetry": 0.56, "isotope": "25Mg", "quadrupole_coupling_size_MHz": 7.14, "highest_NQR_line_MHz": 2.03}, "Mg2": {"Vzz_1e21_V_per_m2": 1.81, "asymmetry": 0.46, "isotope": "25Mg", "quadrupole_coupling_size_MHz": 8.69, "highest_NQR_line_MHz": 2.51}, "V": {"Vzz_1e21_V_per_m2": -0.92, "asymmetry": 0.68, "isotope": "51V", "quadrupole_coupling_size_MHz": 1.15, "highest_NQR_line_MHz": 0.235}, "O1": {"Vzz_1e21_V_per_m2": 1.41, "asymmetry": 0.27, "isotope": "17O", "quadrupole_coupling_size_MHz": 0.876, "highest_NQR_line_MHz": 0.259}, "O2": {"Vzz_1e21_V_per_m2": 1.44, "asymmetry": 0.33, "isotope": "17O", "quadrupole_coupling_size_MHz": 0.893, "highest_NQR_line_MHz": 0.262}, "O3": {"Vzz_1e21_V_per_m2": 5.04, "asymmetry": 0.83, "isotope": "17O", "quadrupole_coupling_size_MHz": 3.12, "highest_NQR_line_MHz": 0.848}, "O4": {"Vzz_1e21_V_per_m2": 2.42, "asymmetry": 0.16, "isotope": "17O", "quadrupole_coupling_size_MHz": 1.5, "highest_NQR_line_MHz": 0.448}}}, "structure": {"cell": {"a": 12.247, "b": 5.451, "c": 7.909}, "sites": [["Bi", "4c", 0.0924, 0.25, 0.0121], ["Mg", "4c", 0.4062, 0.25, 0.1871], ["Mg", "4c", 0.4157, 0.25, 0.8014], ["V", "4c", 0.1985, 0.25, 0.4802], ["O", "4c", 0.2587, 0.25, 0.2888], ["O", "4c", 0.2938, 0.25, 0.6341], ["O", "8d", 0.0069, 0.5028, 0.8298], ["O", "8d", 0.1173, 0.5087, 0.4932]], "relaxed_in": "r²SCAN", "starting_structure": "a calculated one from the Materials Project"}, "ground_state": {"method": "r²SCAN", "program": "dft", "energy_above_hull_meV_per_atom": 4, "magnetic_order": "none"}, "notes_on_the_results": {"notes": ["By Löwdin's projections, Bi's p orbital along the axis of Vzz holds 0.69 electrons, and the two across it 0.53 each on average. These counts move charge from anions to cations, so they compare only between sites with like neighbours, and to about 0.03 electron. In our tests an imbalance of under 0.2 electron followed the gradient poorly.", "Where the asymmetry is near 1, Vzz's sign and axis say little.", "The remaining notes are on the crystal's structure and ground state.", "The ground state's band edges weren't searched for again with spin–orbit coupling, so its gap with that may be too wide.", "Without spin–orbit coupling, a wide gap in r²SCAN of an oxide of Bi is typically within about 10% of the measured edge of absorption."]}, "run_times": {"this_property": ["r²SCAN single point with electric field gradients (40 atoms, 105 k-points, 800 eV cutoff): 55 s on 16 vCPUs (AMD EPYC).", "r²SCAN single point (40 atoms, 105 k-points): 33 s on 16 vCPUs (AMD EPYC).", "Together these used 23 vCPU-minutes."]}}